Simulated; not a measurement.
{"property": "adsorption energy", "adsorbate": "MoO2Cl2", "adsorbate_name": "dichlorodioxomolybdenum", "adsorbate_formula": "Cl2MoO2", "surface": "bare TiC(100)", "series": ["Adsorption of MoO2Cl2 on the bare (100) faces of cubic nitrides and carbides, changing the compound"], "definition": "The energy of the slab with one adsorbate, less those of the relaxed clean slab and the free adsorbate, so that a negative one means binding. It has no zero-point, thermal or spin–orbit term.", "method": "Plane-wave PAW DFT, with a dipole correction and Gaussian smearing of 0.2 eV, extrapolated to none. r²SCAN+rVV10 relaxed the slabs at a cutoff of 570 eV with a shifted 2×2 mesh, and their energies are single points with a Γ-centred 3×3 mesh. rev-vdW-DF2 and vdW-DF2 each relaxed the lowest structure and its references again, with no search of its own (so a looser form may be lower in it) and with the slab scaled to its own lattice, at 510 eV (570 for vdW-DF2). The free adsorbate is in a box, at Γ with 0.01 eV of smearing. The DFT code's cutoffs are the middle of a smooth edge, and its single points have its search for lower electronic states. The slab's runs have no spin, and that with the adsorbate was tested for a magnetic state.", "slab": "The slab was cut from the bulk crystal, with 4 atomic layers. The lowest 2 are held at the bulk's places. Its cell has 52 Ti and 52 C, and one adsorbate on one side, which is 0.82 per nm².", "search": "The learned potential PET-MAD with D3 and another learned potential proposed poses from 208 starts and 48 further moves. DFT took a few steps in 7 trials, and went on to relax 1. The search was for the whole molecule, and didn't look for its reactions, whose products may lie much lower. Starts were put in contact, so a barrier may lie between the gas and a structure here.", "known_errors": "Against 5 measured energies of small molecules on RuO₂, IrO₂ and TiN, r²SCAN+rVV10 failed our check. It missed them by 0.47 eV on average (41% of their mean), mostly binding too strongly. The other methods' errors in the energies were 31% in rev-vdW-DF2, 17% in vdW-DF2 and 36% in RPBE. None of those adsorbates had Cl or Mo. Against the RPA on its own structures, on Cu, Ru, Mo and TiN, r²SCAN+rVV10 bound molecules more strongly by 0.42 eV on average (44%, in 38 cases), and atoms and radicals by 0.45 eV (12%, in 17). rev-vdW-DF2 did so by 21% and 13%. In 70 random cases, two searches that were at least as thorough as this one differed by over 0.05 eV in five (by up to 1.2 eV, or about 50%), and in a sixth only one of them found a minimum with the molecule whole. So a lower structure is missed in a few per cent or more. In 25 cases, 1.3 to 2 times the area moved the energy by 0.02 eV on average (1%), and 0.19 at most. On ten metallic faces two more held layers moved CO's and O's energies by 0.06 eV on average (2%), and by 0.13 at most.", "adsorption_energy_eV": {"r²SCAN+rVV10": -3.62, "rev-vdW-DF2": -3.27, "vdW-DF2": -2.88}, "agreement": "The 3 functionals agree on the sign. They span 0.74 eV, or 20% of r²SCAN+rVV10's value.", "log10_of_the_desorption_rate_per_s": {"about": "Only an estimate, which takes the binding energy for the barrier. Its prefactor of 1e16 per second is assumed, and could be off by two or three powers of ten. Each 0.1 eV of error in the energy is about another, and r²SCAN+rVV10 mostly binds too strongly, so the true rate is probably higher, and may lie outside the range. A reaction may come first.", "150 °C": {"r²SCAN+rVV10": -27, "range_over_the_functionals": [-27, -18]}, "300 °C": {"r²SCAN+rVV10": -16, "range_over_the_functionals": [-16, -9]}}, "in_r²SCAN+rVV10": {"geometry": {"about": "A bond here is a distance within 0.4 Å of the sum of two covalent radii, or 0.3 Å with H.", "binding": "Its Mo is bonded to 1 C of the surface; 2 of its O are each bonded to 1 Ti of the surface; 2 of its Cl are each bonded to 1 Ti of the surface.", "bonds_to_the_surface": {"adsorbate Mo (which had bonds to 2 Cl and 2 O) to surface C (which had bonds to 5 Ti)": {"ang": [1.89], "bond_index_ICOBI": [1.43]}, "adsorbate O (which had bonds to 1 Mo) to surface Ti (which had 5 C among its neighbours)": {"ang": [2.0, 2.0], "bond_index_ICOBI": [0.53, 0.53]}, "adsorbate Cl (which had bonds to 1 Mo) to surface Ti (which had 5 C among its neighbours)": {"ang": [2.54, 2.55], "bond_index_ICOBI": [0.36, 0.36]}}, "height_of_its_lowest_Mo_over_the_outermost_C_and_Ti_ang": 1.99, "its_most_changed_bonds_free_and_adsorbed_ang": {"Mo–Cl": [[2.249, 2.474], [2.249, 2.473]], "Mo–O": [[1.675, 1.791], [1.675, 1.791]]}, "largest_move_in_the_slab_but_for_H_ang": {"Ti": 0.2}, "shortest_distance_to_its_periodic_images_ang": 6.97}, "parts_of_the_energy_eV": {"straining_the_slab": 1.01, "straining_the_adsorbate": 4.42, "joining_the_two_in_those_shapes": -9.05}, "rVV10's_term_within_the_whole_eV": -0.6, "bader_charges_e": {"net_on_the_adsorbate's_atoms": -1.06, "at_its_closest_bonds_before_and_after": {"adsorbate Mo (which had bonds to 2 Cl and 2 O)": [2.46, 2.15], "surface C (which had bonds to 5 Ti)": [-1.74, -1.57], "adsorbate O (which had bonds to 1 Mo)": [-0.75, -0.97], "adsorbate Cl (which had bonds to 1 Mo)": [-0.48, -0.63]}}, "dipole_of_the_free_adsorbate_debye": 1.22, "work_function_clean_and_covered_eV": [4.51, 5.25], "d_band_centre_of_the_clean_site_from_the_fermi_level_eV": {"Ti": 1.78}, "vibrations": {"about": "Harmonic and unscaled. The slab is fixed but for atoms bonded to the adsorbate (unless 6.5 or more times as heavy as their partner), so some modes are partly the slab's. The zero-point change is with all of it fixed. The adsorbed list has only modes with over 12% of their kinetic energy on the adsorbate, so it may lack the Mo–C stretching against the surface, in which mostly the slab's lighter atom moves. Modes against the surface are rough, and those under 100 cm⁻¹ aren't listed.", "free_per_cm": [1036, 1007, 458, 440, 344, 240, 207, 177, 117], "adsorbed_per_cm": [836, 770, 765, 436, 386, 382, 352, 349, 328, 314, 293, 268, 265, 257, 244, 241, 232, 213, 193, 174, 154, 153, 122, 102], "change_of_zero_point_energy_on_adsorption_eV": 0.04}, "structure": {"about": "In Å, from the slab's nearest atom, with z along the outward normal.", "cell_ang": [[11.016, 0.0, 0.0], [0.0, 11.016, 0.0], [0.0, 0.0, 28.0]], "adsorbate": ["Mo 0.16 0.23 1.87", "O -0.35 1.95 1.95", "O 1.93 0.41 1.95", "Cl -2.17 -0.36 2.46", "Cl 0.48 -2.14 2.47"], "nearest_atoms_of_the_slab": ["C 0.00 0.00 0.00", "Ti -0.45 2.25 -0.03", "Ti 2.25 0.45 -0.03", "Ti -2.21 -0.44 -0.08", "Ti 0.45 -2.21 -0.08", "C 1.75 2.62 -0.12", "C 2.61 -1.72 -0.12", "C -2.58 1.75 -0.12", "C 4.28 0.87 -0.09", "C -0.85 4.29 -0.09", "C -4.24 -0.84 -0.10", "C 0.87 -4.24 -0.10", "C -1.71 -2.56 -0.12", "Ti 1.30 4.69 -0.19", "Ti 3.83 3.00 -0.19", "Ti 4.69 -1.27 -0.19", "Ti -2.98 3.84 -0.19"]}}, "as_the_other_functionals_relaxed_it": {"rev-vdW-DF2": {"lattice_longer_by_percent": 0.0, "bond_from_its_Mo_to_C_ang": 1.91}, "vdW-DF2": {"lattice_longer_by_percent": 2.0, "bond_from_its_Mo_to_C_ang": 1.9}}, "orbital_levels_from_the_vacuum_eV": {"about": "An empty level within 1.2 eV of the vacuum is left out.", "r²SCAN+rVV10": {"free_adsorbate": {"highest_filled": -8.68, "lowest_empty": -4.51}}}, "runs_below": "They are those on the slab with its adsorbate, and any that ran out of memory. The references' had like inputs, and are left out with their warnings. The first steps were stopped after six on purpose, which the DFT code can call a failure.", "run_times": ["relaxations with a learned potential, and not DFT (109 atoms): 21 s on one shared H100.", "search for poses with the learned potential PET-MAD-S 1.6.0 and D3 (109 atoms): 714 s on 16 vCPUs (AMD EPYC).", "r²SCAN+rVV10 first steps from several poses in the DFT code, 2 runs (109 atoms): 609 to 617 s each on 8 vCPUs (AMD EPYC).", "r²SCAN+rVV10 forces at displaced structures, for vibrations, in the DFT code (109 atoms): 5,039 s on 8 vCPUs (AMD EPYC).", "r²SCAN+rVV10 single point (109 atoms): 1,805 s on 16 vCPUs (Intel Xeon).", "rev-vdW-DF2 relaxation (109 atoms): 454 s on 8 vCPUs (Intel Xeon).", "rev-vdW-DF2 single point (109 atoms): 68 s on 16 vCPUs (AMD EPYC).", "vdW-DF2 relaxation (109 atoms): 599 s on 8 vCPUs (Intel Xeon).", "vdW-DF2 single point (109 atoms): 146 s on 16 vCPUs (Intel Xeon).", "run in the DFT code that needed more memory: 390 s on 8 vCPUs (AMD EPYC)."]}